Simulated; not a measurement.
{"formula": "GaP3O9", "space_group": "P2_1/c", "property": "infrared spectrum", "method": {"name": "r²SCAN, from the harmonic vibrations at Γ and the Born charges", "program": "dft", "known_error": "In our tests of r²SCAN on 200 measured infrared and Raman lines of 41 crystals, half of the frequencies were within 1.6% and nine in ten within 7%, soft ones worst, but no intensity was compared with a measurement."}, "notes": ["By symmetry, the optical modes are 39Ag + 39Bg, seen in Raman spectra alone; and 38Au + 37Bu, seen in infrared spectra alone.", "Only a few kinds of bond are examined in naming a mode's motion, so it may also stretch others.", "The lines are at their harmonic, transverse frequencies. Stability away from Γ wasn't calculated. Intensities are areas, averaged over directions and for a mole of the formula as it's written. A relative one has the largest as 100, and is null where symmetry forbids the line. Brackets give the direction of the field that is absorbed. Only the main shares of the kinetic energy are given.", "The remaining notes are on the crystal's structure and ground state.", "The gap in r²SCAN is typically 20 to 30% too narrow, by our tests."], "values": {"infrared_active_lines": 75, "strongest_line_cm-1": 969, "its_intensity_km_per_mol": 1673, "total_intensity_km_per_mol": 9771, "highest_polar_longitudinal_frequency_cm-1": 1347, "lines": [{"frequency_cm-1": 57, "symmetry": "Au (∥ b)", "relative_intensity": 0, "raman_active": false, "kinetic_energy": "O 57%, P 22%, Ga 21%"}, {"frequency_cm-1": 65, "symmetry": "Au (∥ b)", "relative_intensity": 0, "raman_active": false, "kinetic_energy": "O 54%, P 27%, Ga 19%", "motion": "shifts P₆O₁₈ groups"}, {"frequency_cm-1": 75, "symmetry": "Bg", "relative_intensity": null, "raman_active": true, "kinetic_energy": "O 70%, P 25%", "motion": "bends P₆O₁₈ groups"}, {"frequency_cm-1": 76, "symmetry": "Ag", "relative_intensity": null, "raman_active": true, "kinetic_energy": "O 67%, P 21%", "motion": "bends P₆O₁₈ groups"}, {"frequency_cm-1": 84, "symmetry": "Bg", "relative_intensity": null, "raman_active": true, "kinetic_energy": "O 62%, P 23%, Ga 15%"}, {"frequency_cm-1": 88, "symmetry": "Ag", "relative_intensity": null, "raman_active": true, "kinetic_energy": "O 44%, Ga 35%, P 21%"}, {"frequency_cm-1": 94, "symmetry": "Ag", "relative_intensity": null, "raman_active": true, "kinetic_energy": "O 71%, P 26%", "motion": "bends P₆O₁₈ groups"}, {"frequency_cm-1": 100, "symmetry": "Bu (⊥ b)", "relative_intensity": 0, "raman_active": false, "kinetic_energy": "O 81%", "motion": "bends P₆O₁₈ groups"}, {"frequency_cm-1": 101, "symmetry": "Au (∥ b)", "relative_intensity": 0, "raman_active": false, "kinetic_energy": "O 80%, P 15%", "motion": "bends P₆O₁₈ groups"}, {"frequency_cm-1": 104, "symmetry": "Ag", "relative_intensity": null, "raman_active": true, "kinetic_energy": "O 49%, P 26%, Ga 25%"}, {"frequency_cm-1": 108, "symmetry": "Bg", "relative_intensity": null, "raman_active": true, "kinetic_energy": "O 50%, Ga 36%"}, {"frequency_cm-1": 109, "symmetry": "Bg", "relative_intensity": null, "raman_active": true, "kinetic_energy": "O 70%, P 23%", "motion": "bends P₆O₁₈ groups"}, {"frequency_cm-1": 129, "symmetry": "Bu (⊥ b)", "relative_intensity": 0, "raman_active": false, "kinetic_energy": "O 67%, Ga 20%"}, {"frequency_cm-1": 139, "symmetry": "Ag", "relative_intensity": null, "raman_active": true, "kinetic_energy": "O 56%, P 23%, Ga 21%"}, {"frequency_cm-1": 143, "symmetry": "Bg", "relative_intensity": null, "raman_active": true, "kinetic_energy": "O 61%, P 30%", "motion": "turns P₆O₁₈ groups"}, {"frequency_cm-1": 155, "symmetry": "Au (∥ b)", "relative_intensity": 0, "raman_active": false, "kinetic_energy": "O 65%, P 19%, Ga 16%", "motion": "bends P₆O₁₈ groups"}, {"frequency_cm-1": 161, "symmetry": "Bu (⊥ b)", "relative_intensity": 0, "raman_active": false, "kinetic_energy": "O 62%, Ga 20%, P 18%", "motion": "bends P₆O₁₈ groups"}, {"frequency_cm-1": 162, "symmetry": "Bg", "relative_intensity": null, "raman_active": true, "kinetic_energy": "O 63%, P 21%, Ga 16%"}, {"frequency_cm-1": 162, "symmetry": "Ag", "relative_intensity": null, "raman_active": true, "kinetic_energy": "O 67%, Ga 18%", "motion": "bends P₆O₁₈ groups"}, {"frequency_cm-1": 172, "symmetry": "Au (∥ b)", "relative_intensity": 0, "raman_active": false, "kinetic_energy": "O 69%, P 19%", "motion": "bends P₆O₁₈ groups"}, {"frequency_cm-1": 182, "symmetry": "Bu (⊥ b)", "relative_intensity": 0, "raman_active": false, "kinetic_energy": "O 50%, Ga 26%, P 24%"}, {"frequency_cm-1": 195, "symmetry": "Bg", "relative_intensity": null, "raman_active": true, "kinetic_energy": "O 46%, Ga 44%"}, {"frequency_cm-1": 196, "symmetry": "Ag", "relative_intensity": null, "raman_active": true, "kinetic_energy": "O 58%, Ga 25%, P 17%"}, {"frequency_cm-1": 197, "symmetry": "Bg", "relative_intensity": null, "raman_active": true, "kinetic_energy": "O 51%, Ga 38%"}, {"frequency_cm-1": 200, "symmetry": "Bu (⊥ b)", "relative_intensity": 0, "raman_active": false, "kinetic_energy": "O 67%, P 21%", "motion": "bends P₆O₁₈ groups"}, {"frequency_cm-1": 204, "symmetry": "Au (∥ b)", "relative_intensity": 0, "raman_active": false, "kinetic_energy": "O 68%, Ga 16%, P 16%", "motion": "bends P₆O₁₈ groups"}, {"frequency_cm-1": 211, "symmetry": "Au (∥ b)", "relative_intensity": 1, "raman_active": false, "kinetic_energy": "O 51%, Ga 35%", "motion": "bends P₆O₁₈ groups"}, {"frequency_cm-1": 211, "symmetry": "Bu (⊥ b)", "relative_intensity": 4, "raman_active": false, "kinetic_energy": "O 51%, Ga 38%"}, {"frequency_cm-1": 217, "symmetry": "Ag", "relative_intensity": null, "raman_active": true, "kinetic_energy": "O 45%, Ga 44%"}, {"frequency_cm-1": 219, "symmetry": "Au (∥ b)", "relative_intensity": 4, "raman_active": false, "kinetic_energy": "O 54%, Ga 36%", "motion": "bends P₆O₁₈ groups"}, {"frequency_cm-1": 222, "symmetry": "Bu (⊥ b)", "relative_intensity": 7, "raman_active": false, "kinetic_energy": "O 49%, Ga 33%, P 18%"}, {"frequency_cm-1": 222, "symmetry": "Bg", "relative_intensity": null, "raman_active": true, "kinetic_energy": "O 68%, Ga 19%", "motion": "bends P₆O₁₈ groups"}, {"frequency_cm-1": 222, "symmetry": "Ag", "relative_intensity": null, "raman_active": true, "kinetic_energy": "O 76%", "motion": "bends P₆O₁₈ groups"}, {"frequency_cm-1": 246, "symmetry": "Au (∥ b)", "relative_intensity": 2, "raman_active": false, "kinetic_energy": "O 65%, Ga 21%", "motion": "bends P₆O₁₈ groups"}, {"frequency_cm-1": 251, "symmetry": "Bg", "relative_intensity": null, "raman_active": true, "kinetic_energy": "O 82%", "motion": "bends P₆O₁₈ groups"}, {"frequency_cm-1": 253, "symmetry": "Ag", "relative_intensity": null, "raman_active": true, "kinetic_energy": "O 77%, P 17%", "motion": "bends P₆O₁₈ groups"}, {"frequency_cm-1": 253, "symmetry": "Bu (⊥ b)", "relative_intensity": 0, "raman_active": false, "kinetic_energy": "O 92%", "motion": "bends P₆O₁₈ groups"}, {"frequency_cm-1": 258, "symmetry": "Bu (⊥ b)", "relative_intensity": 0, "raman_active": false, "kinetic_energy": "O 73%, P 21%", "motion": "bends P₆O₁₈ groups"}, {"frequency_cm-1": 274, "symmetry": "Bg", "relative_intensity": null, "raman_active": true, "kinetic_energy": "O 63%, Ga 20%, P 17%", "motion": "bends P₆O₁₈ groups"}, {"frequency_cm-1": 278, "symmetry": "Au (∥ b)", "relative_intensity": 0, "raman_active": false, "kinetic_energy": "O 92%", "motion": "bends P₆O₁₈ groups"}, {"frequency_cm-1": 278, "symmetry": "Ag", "relative_intensity": null, "raman_active": true, "kinetic_energy": "O 86%", "motion": "bends P₆O₁₈ groups"}, {"frequency_cm-1": 279, "symmetry": "Bg", "relative_intensity": null, "raman_active": true, "kinetic_energy": "O 79%, P 19%", "motion": "bends P₆O₁₈ groups"}, {"frequency_cm-1": 280, "symmetry": "Bu (⊥ b)", "relative_intensity": 0, "raman_active": false, "kinetic_energy": "O 88%", "motion": "bends P₆O₁₈ groups"}, {"frequency_cm-1": 286, "symmetry": "Ag", "relative_intensity": null, "raman_active": true, "kinetic_energy": "O 84%", "motion": "bends P₆O₁₈ groups"}, {"frequency_cm-1": 287, "symmetry": "Au (∥ b)", "relative_intensity": 3, "raman_active": false, "kinetic_energy": "O 70%, Ga 18%", "motion": "bends P₆O₁₈ groups"}, {"frequency_cm-1": 290, "symmetry": "Au (∥ b)", "relative_intensity": 0, "raman_active": false, "kinetic_energy": "O 86%", "motion": "bends P₆O₁₈ groups"}, {"frequency_cm-1": 295, "symmetry": "Ag", "relative_intensity": null, "raman_active": true, "kinetic_energy": "O 55%, P 23%, Ga 22%", "motion": "bends P₆O₁₈ groups"}, {"frequency_cm-1": 297, "symmetry": "Bu (⊥ b)", "relative_intensity": 10, "raman_active": false, "kinetic_energy": "O 77%, Ga 19%", "motion": "bends P₆O₁₈ groups"}, {"frequency_cm-1": 305, "symmetry": "Bg", "relative_intensity": null, "raman_active": true, "kinetic_energy": "O 86%", "motion": "bends P₆O₁₈ groups"}, {"frequency_cm-1": 307, "symmetry": "Au (∥ b)", "relative_intensity": 0, "raman_active": false, "kinetic_energy": "O 88%", "motion": "bends P₆O₁₈ groups"}, {"frequency_cm-1": 312, "symmetry": "Ag", "relative_intensity": null, "raman_active": true, "kinetic_energy": "O 73%, Ga 18%", "motion": "bends P₆O₁₈ groups"}, {"frequency_cm-1": 313, "symmetry": "Bg", "relative_intensity": null, "raman_active": true, "kinetic_energy": "O 67%, Ga 21%", "motion": "bends P₆O₁₈ groups"}, {"frequency_cm-1": 315, "symmetry": "Au (∥ b)", "relative_intensity": 0, "raman_active": false, "kinetic_energy": "O 72%, Ga 15%", "motion": "bends P₆O₁₈ groups"}, {"frequency_cm-1": 316, "symmetry": "Bu (⊥ b)", "relative_intensity": 2, "raman_active": false, "kinetic_energy": "O 72%", "motion": "bends P₆O₁₈ groups"}, {"frequency_cm-1": 324, "symmetry": "Bu (⊥ b)", "relative_intensity": 1, "raman_active": false, "kinetic_energy": "O 84%", "motion": "bends P₆O₁₈ groups"}, {"frequency_cm-1": 326, "symmetry": "Bg", "relative_intensity": null, "raman_active": true, "kinetic_energy": "O 85%", "motion": "bends P₆O₁₈ groups"}, {"frequency_cm-1": 328, "symmetry": "Ag", "relative_intensity": null, "raman_active": true, "kinetic_energy": "O 76%", "motion": "bends P₆O₁₈ groups"}, {"frequency_cm-1": 330, "symmetry": "Bg", "relative_intensity": null, "raman_active": true, "kinetic_energy": "O 80%", "motion": "bends P₆O₁₈ groups"}, {"frequency_cm-1": 330, "symmetry": "Au (∥ b)", "relative_intensity": 0, "raman_active": false, "kinetic_energy": "O 71%, Ga 16%", "motion": "bends P₆O₁₈ groups"}, {"frequency_cm-1": 331, "symmetry": "Ag", "relative_intensity": null, "raman_active": true, "kinetic_energy": "O 87%", "motion": "bends P₆O₁₈ groups"}, {"frequency_cm-1": 334, "symmetry": "Bu (⊥ b)", "relative_intensity": 2, "raman_active": false, "kinetic_energy": "O 80%", "motion": "bends P₆O₁₈ groups"}, {"frequency_cm-1": 342, "symmetry": "Ag", "relative_intensity": null, "raman_active": true, "kinetic_energy": "O 97%", "motion": "bends P₆O₁₈ groups"}, {"frequency_cm-1": 346, "symmetry": "Bg", "relative_intensity": null, "raman_active": true, "kinetic_energy": "O 86%", "motion": "bends P₆O₁₈ groups"}, {"frequency_cm-1": 359, "symmetry": "Bu (⊥ b)", "relative_intensity": 4, "raman_active": false, "kinetic_energy": "O 90%", "motion": "bends P₆O₁₈ groups"}, {"frequency_cm-1": 361, "symmetry": "Au (∥ b)", "relative_intensity": 0, "raman_active": false, "kinetic_energy": "O 92%", "motion": "bends P₆O₁₈ groups"}, {"frequency_cm-1": 369, "symmetry": "Bu (⊥ b)", "relative_intensity": 0, "raman_active": false, "kinetic_energy": "O 80%, P 17%", "motion": "bends P₆O₁₈ groups"}, {"frequency_cm-1": 375, "symmetry": "Au (∥ b)", "relative_intensity": 2, "raman_active": false, "kinetic_energy": "O 94%", "motion": "bends P₆O₁₈ groups"}, {"frequency_cm-1": 377, "symmetry": "Bu (⊥ b)", "relative_intensity": 3, "raman_active": false, "kinetic_energy": "O 93%", "motion": "bends P₆O₁₈ groups"}, {"frequency_cm-1": 383, "symmetry": "Au (∥ b)", "relative_intensity": 0, "raman_active": false, "kinetic_energy": "O 72%, P 25%", "motion": "bends P₆O₁₈ groups"}, {"frequency_cm-1": 401, "symmetry": "Ag", "relative_intensity": null, "raman_active": true, "kinetic_energy": "O 87%", "motion": "bends P₆O₁₈ groups"}, {"frequency_cm-1": 408, "symmetry": "Bg", "relative_intensity": null, "raman_active": true, "kinetic_energy": "O 97%", "motion": "bends P₆O₁₈ groups"}, {"frequency_cm-1": 410, "symmetry": "Ag", "relative_intensity": null, "raman_active": true, "kinetic_energy": "O 93%", "motion": "bends P₆O₁₈ groups"}, {"frequency_cm-1": 422, "symmetry": "Bg", "relative_intensity": null, "raman_active": true, "kinetic_energy": "O 82%, P 17%", "motion": "bends P₆O₁₈ groups"}, {"frequency_cm-1": 441, "symmetry": "Bg", "relative_intensity": null, "raman_active": true, "kinetic_energy": "O 63%, P 33%", "motion": "bends P₆O₁₈ groups"}, {"frequency_cm-1": 446, "symmetry": "Ag", "relative_intensity": null, "raman_active": true, "kinetic_energy": "O 64%, P 31%", "motion": "bends P₆O₁₈ groups"}, {"frequency_cm-1": 465, "symmetry": "Bu (⊥ b)", "relative_intensity": 6, "raman_active": false, "kinetic_energy": "O 62%, P 32%", "motion": "bends P₆O₁₈ groups"}, {"frequency_cm-1": 467, "symmetry": "Au (∥ b)", "relative_intensity": 0, "raman_active": false, "kinetic_energy": "O 65%, P 27%", "motion": "bends P₆O₁₈ groups"}, {"frequency_cm-1": 468, "symmetry": "Ag", "relative_intensity": null, "raman_active": true, "kinetic_energy": "O 53%, P 42%", "motion": "bends P₆O₁₈ groups"}, {"frequency_cm-1": 472, "symmetry": "Bg", "relative_intensity": null, "raman_active": true, "kinetic_energy": "O 56%, P 37%", "motion": "bends P₆O₁₈ groups"}, {"frequency_cm-1": 475, "symmetry": "Ag", "relative_intensity": null, "raman_active": true, "kinetic_energy": "O 78%, P 16%", "motion": "bends P₆O₁₈ groups"}, {"frequency_cm-1": 484, "symmetry": "Bu (⊥ b)", "relative_intensity": 7, "raman_active": false, "kinetic_energy": "O 58%, P 37%", "motion": "bends P₆O₁₈ groups"}, {"frequency_cm-1": 486, "symmetry": "Au (∥ b)", "relative_intensity": 11, "raman_active": false, "kinetic_energy": "O 59%, P 40%", "motion": "bends P₆O₁₈ groups"}, {"frequency_cm-1": 490, "symmetry": "Bu (⊥ b)", "relative_intensity": 16, "raman_active": false, "kinetic_energy": "O 71%, P 27%", "motion": "bends P₆O₁₈ groups"}, {"frequency_cm-1": 494, "symmetry": "Bg", "relative_intensity": null, "raman_active": true, "kinetic_energy": "O 72%, P 24%", "motion": "bends P₆O₁₈ groups"}, {"frequency_cm-1": 499, "symmetry": "Au (∥ b)", "relative_intensity": 0, "raman_active": false, "kinetic_energy": "O 70%, P 29%", "motion": "bends P₆O₁₈ groups"}, {"frequency_cm-1": 517, "symmetry": "Au (∥ b)", "relative_intensity": 17, "raman_active": false, "kinetic_energy": "O 64%, P 34%", "motion": "bends P₆O₁₈ groups"}, {"frequency_cm-1": 531, "symmetry": "Bu (⊥ b)", "relative_intensity": 17, "raman_active": false, "kinetic_energy": "O 68%, P 30%", "motion": "bends P₆O₁₈ groups"}, {"frequency_cm-1": 536, "symmetry": "Bg", "relative_intensity": null, "raman_active": true, "kinetic_energy": "O 91%", "motion": "bends P₆O₁₈ groups"}, {"frequency_cm-1": 537, "symmetry": "Ag", "relative_intensity": null, "raman_active": true, "kinetic_energy": "O 88%", "motion": "bends P₆O₁₈ groups"}, {"frequency_cm-1": 543, "symmetry": "Ag", "relative_intensity": null, "raman_active": true, "kinetic_energy": "O 68%, P 30%", "motion": "bends P₆O₁₈ groups"}, {"frequency_cm-1": 545, "symmetry": "Au (∥ b)", "relative_intensity": 3, "raman_active": false, "kinetic_energy": "O 69%, P 29%", "motion": "bends P₆O₁₈ groups"}, {"frequency_cm-1": 547, "symmetry": "Ag", "relative_intensity": null, "raman_active": true, "kinetic_energy": "O 70%, P 28%", "motion": "bends P₆O₁₈ groups"}, {"frequency_cm-1": 549, "symmetry": "Bg", "relative_intensity": null, "raman_active": true, "kinetic_energy": "O 69%, P 29%", "motion": "bends P₆O₁₈ groups"}, {"frequency_cm-1": 552, "symmetry": "Bu (⊥ b)", "relative_intensity": 5, "raman_active": false, "kinetic_energy": "O 80%, P 19%", "motion": "bends P₆O₁₈ groups"}, {"frequency_cm-1": 556, "symmetry": "Bg", "relative_intensity": null, "raman_active": true, "kinetic_energy": "O 69%, P 26%", "motion": "bends P₆O₁₈ groups"}, {"frequency_cm-1": 556, "symmetry": "Bu (⊥ b)", "relative_intensity": 6, "raman_active": false, "kinetic_energy": "O 79%, P 20%", "motion": "bends P₆O₁₈ groups"}, {"frequency_cm-1": 556, "symmetry": "Au (∥ b)", "relative_intensity": 1, "raman_active": false, "kinetic_energy": "O 87%", "motion": "bends P₆O₁₈ groups"}, {"frequency_cm-1": 566, "symmetry": "Au (∥ b)", "relative_intensity": 0, "raman_active": false, "kinetic_energy": "O 81%, P 17%", "motion": "bends P₆O₁₈ groups"}, {"frequency_cm-1": 572, "symmetry": "Bu (⊥ b)", "relative_intensity": 4, "raman_active": false, "kinetic_energy": "O 77%, P 20%", "motion": "bends P₆O₁₈ groups"}, {"frequency_cm-1": 599, "symmetry": "Ag", "relative_intensity": null, "raman_active": true, "kinetic_energy": "O 76%, P 23%", "motion": "bends P₆O₁₈ groups"}, {"frequency_cm-1": 602, "symmetry": "Bg", "relative_intensity": null, "raman_active": true, "kinetic_energy": "O 76%, P 22%", "motion": "bends P₆O₁₈ groups"}, {"frequency_cm-1": 620, "symmetry": "Bg", "relative_intensity": null, "raman_active": true, "kinetic_energy": "O 76%, P 22%", "motion": "bends P₆O₁₈ groups"}, {"frequency_cm-1": 622, "symmetry": "Ag", "relative_intensity": null, "raman_active": true, "kinetic_energy": "O 74%, P 23%", "motion": "bends P₆O₁₈ groups"}, {"frequency_cm-1": 635, "symmetry": "Bu (⊥ b)", "relative_intensity": 0, "raman_active": false, "kinetic_energy": "O 74%, P 25%", "motion": "bends P₆O₁₈ groups"}, {"frequency_cm-1": 636, "symmetry": "Au (∥ b)", "relative_intensity": 0, "raman_active": false, "kinetic_energy": "O 75%, P 22%", "motion": "bends P₆O₁₈ groups"}, {"frequency_cm-1": 698, "symmetry": "Au (∥ b)", "relative_intensity": 0, "raman_active": false, "kinetic_energy": "O 51%, P 48%", "motion": "stretches P–O symmetrically"}, {"frequency_cm-1": 704, "symmetry": "Bu (⊥ b)", "relative_intensity": 0, "raman_active": false, "kinetic_energy": "O 51%, P 48%", "motion": "stretches P–O"}, {"frequency_cm-1": 719, "symmetry": "Bg", "relative_intensity": null, "raman_active": true, "kinetic_energy": "O 57%, P 42%", "motion": "stretches P–O symmetrically"}, {"frequency_cm-1": 722, "symmetry": "Ag", "relative_intensity": null, "raman_active": true, "kinetic_energy": "O 57%, P 43%", "motion": "stretches P–O symmetrically"}, {"frequency_cm-1": 723, "symmetry": "Bu (⊥ b)", "relative_intensity": 0, "raman_active": false, "kinetic_energy": "O 53%, P 47%", "motion": "stretches P–O symmetrically"}, {"frequency_cm-1": 724, "symmetry": "Au (∥ b)", "relative_intensity": 0, "raman_active": false, "kinetic_energy": "O 54%, P 46%", "motion": "stretches P–O"}, {"frequency_cm-1": 752, "symmetry": "Ag", "relative_intensity": null, "raman_active": true, "kinetic_energy": "P 64%, O 36%", "motion": "stretches P–O"}, {"frequency_cm-1": 754, "symmetry": "Bg", "relative_intensity": null, "raman_active": true, "kinetic_energy": "P 64%, O 36%", "motion": "stretches P–O"}, {"frequency_cm-1": 770, "symmetry": "Ag", "relative_intensity": null, "raman_active": true, "kinetic_energy": "P 60%, O 39%", "motion": "stretches P–O"}, {"frequency_cm-1": 772, "symmetry": "Bg", "relative_intensity": null, "raman_active": true, "kinetic_energy": "P 60%, O 40%", "motion": "stretches P–O"}, {"frequency_cm-1": 794, "symmetry": "Au (∥ b)", "relative_intensity": 5, "raman_active": false, "kinetic_energy": "P 76%, O 24%", "motion": "stretches P–O"}, {"frequency_cm-1": 796, "symmetry": "Bu (⊥ b)", "relative_intensity": 7, "raman_active": false, "kinetic_energy": "P 75%, O 25%", "motion": "stretches P–O"}, {"frequency_cm-1": 903, "symmetry": "Ag", "relative_intensity": null, "raman_active": true, "kinetic_energy": "O 85%", "motion": "stretches P–O antisymmetrically"}, {"frequency_cm-1": 904, "symmetry": "Bg", "relative_intensity": null, "raman_active": true, "kinetic_energy": "O 85%", "motion": "stretches P–O antisymmetrically"}, {"frequency_cm-1": 958, "symmetry": "Au (∥ b)", "relative_intensity": 41, "raman_active": false, "kinetic_energy": "O 81%, P 19%", "motion": "stretches P–O antisymmetrically"}, {"frequency_cm-1": 969, "symmetry": "Bu (⊥ b)", "relative_intensity": 100, "raman_active": false, "kinetic_energy": "O 81%, P 19%", "motion": "stretches P–O antisymmetrically"}, {"frequency_cm-1": 989, "symmetry": "Au (∥ b)", "relative_intensity": 32, "raman_active": false, "kinetic_energy": "O 81%, P 19%", "motion": "stretches P–O antisymmetrically"}, {"frequency_cm-1": 1031, "symmetry": "Ag", "relative_intensity": null, "raman_active": true, "kinetic_energy": "O 76%, P 24%", "motion": "stretches P–O"}, {"frequency_cm-1": 1034, "symmetry": "Bu (⊥ b)", "relative_intensity": 48, "raman_active": false, "kinetic_energy": "O 77%, P 23%", "motion": "stretches P–O antisymmetrically"}, {"frequency_cm-1": 1038, "symmetry": "Bg", "relative_intensity": null, "raman_active": true, "kinetic_energy": "O 76%, P 24%", "motion": "stretches P–O"}, {"frequency_cm-1": 1075, "symmetry": "Bu (⊥ b)", "relative_intensity": 17, "raman_active": false, "kinetic_energy": "O 72%, P 28%", "motion": "stretches P–O"}, {"frequency_cm-1": 1076, "symmetry": "Ag", "relative_intensity": null, "raman_active": true, "kinetic_energy": "O 72%, P 28%", "motion": "stretches P–O"}, {"frequency_cm-1": 1086, "symmetry": "Au (∥ b)", "relative_intensity": 5, "raman_active": false, "kinetic_energy": "O 83%, P 17%", "motion": "stretches P–O"}, {"frequency_cm-1": 1088, "symmetry": "Bg", "relative_intensity": null, "raman_active": true, "kinetic_energy": "O 71%, P 29%", "motion": "stretches P–O"}, {"frequency_cm-1": 1090, "symmetry": "Bu (⊥ b)", "relative_intensity": 1, "raman_active": false, "kinetic_energy": "O 98%", "motion": "stretches P–O"}, {"frequency_cm-1": 1096, "symmetry": "Au (∥ b)", "relative_intensity": 1, "raman_active": false, "kinetic_energy": "O 86%", "motion": "stretches P–O symmetrically"}, {"frequency_cm-1": 1107, "symmetry": "Ag", "relative_intensity": null, "raman_active": true, "kinetic_energy": "O 87%", "motion": "stretches P–O"}, {"frequency_cm-1": 1109, "symmetry": "Bg", "relative_intensity": null, "raman_active": true, "kinetic_energy": "O 88%", "motion": "stretches P–O"}, {"frequency_cm-1": 1123, "symmetry": "Ag", "relative_intensity": null, "raman_active": true, "kinetic_energy": "O 88%", "motion": "stretches P–O"}, {"frequency_cm-1": 1124, "symmetry": "Bg", "relative_intensity": null, "raman_active": true, "kinetic_energy": "O 85%", "motion": "stretches P–O"}, {"frequency_cm-1": 1150, "symmetry": "Au (∥ b)", "relative_intensity": 0, "raman_active": false, "kinetic_energy": "O 76%, P 24%", "motion": "stretches P–O"}, {"frequency_cm-1": 1151, "symmetry": "Bu (⊥ b)", "relative_intensity": 9, "raman_active": false, "kinetic_energy": "O 76%, P 24%", "motion": "stretches P–O"}, {"frequency_cm-1": 1169, "symmetry": "Au (∥ b)", "relative_intensity": 0, "raman_active": false, "kinetic_energy": "O 76%, P 24%", "motion": "stretches P–O"}, {"frequency_cm-1": 1182, "symmetry": "Bu (⊥ b)", "relative_intensity": 19, "raman_active": false, "kinetic_energy": "O 76%, P 24%", "motion": "stretches P–O"}, {"frequency_cm-1": 1209, "symmetry": "Bg", "relative_intensity": null, "raman_active": true, "kinetic_energy": "O 69%, P 31%", "motion": "stretches P–O"}, {"frequency_cm-1": 1213, "symmetry": "Ag", "relative_intensity": null, "raman_active": true, "kinetic_energy": "O 60%, P 40%", "motion": "stretches P–O"}, {"frequency_cm-1": 1217, "symmetry": "Ag", "relative_intensity": null, "raman_active": true, "kinetic_energy": "O 67%, P 33%", "motion": "stretches P–O"}, {"frequency_cm-1": 1229, "symmetry": "Bg", "relative_intensity": null, "raman_active": true, "kinetic_energy": "O 58%, P 41%", "motion": "stretches P–O antisymmetrically"}, {"frequency_cm-1": 1253, "symmetry": "Au (∥ b)", "relative_intensity": 48, "raman_active": false, "kinetic_energy": "O 57%, P 43%", "motion": "stretches P–O antisymmetrically"}, {"frequency_cm-1": 1260, "symmetry": "Bu (⊥ b)", "relative_intensity": 31, "raman_active": false, "kinetic_energy": "O 57%, P 43%", "motion": "stretches P–O antisymmetrically"}, {"frequency_cm-1": 1260, "symmetry": "Au (∥ b)", "relative_intensity": 7, "raman_active": false, "kinetic_energy": "O 56%, P 44%", "motion": "stretches P–O antisymmetrically"}, {"frequency_cm-1": 1261, "symmetry": "Bu (⊥ b)", "relative_intensity": 47, "raman_active": false, "kinetic_energy": "O 56%, P 44%", "motion": "stretches P–O antisymmetrically"}, {"frequency_cm-1": 1263, "symmetry": "Bg", "relative_intensity": null, "raman_active": true, "kinetic_energy": "O 56%, P 44%", "motion": "stretches P–O antisymmetrically"}, {"frequency_cm-1": 1263, "symmetry": "Ag", "relative_intensity": null, "raman_active": true, "kinetic_energy": "O 56%, P 44%", "motion": "stretches P–O antisymmetrically"}, {"frequency_cm-1": 1276, "symmetry": "Ag", "relative_intensity": null, "raman_active": true, "kinetic_energy": "O 58%, P 42%", "motion": "stretches P–O antisymmetrically"}, {"frequency_cm-1": 1311, "symmetry": "Bu (⊥ b)", "relative_intensity": 13, "raman_active": false, "kinetic_energy": "O 58%, P 42%", "motion": "stretches P–O antisymmetrically"}, {"frequency_cm-1": 1330, "symmetry": "Au (∥ b)", "relative_intensity": 2, "raman_active": false, "kinetic_energy": "O 59%, P 41%", "motion": "stretches P–O antisymmetrically"}, {"frequency_cm-1": 1338, "symmetry": "Bg", "relative_intensity": null, "raman_active": true, "kinetic_energy": "O 59%, P 41%", "motion": "stretches P–O antisymmetrically"}]}, "structure": {"cell": {"a": 6.204, "b": 15.243, "c": 8.303, "beta": 105.77}, "sites": [["Ga", "4e", 0.1179, 0.1377, 0.3779], ["P", "4e", 0.149, 0.0444, 0.7208], ["P", "4e", 0.2043, 0.1615, 0.0171], ["P", "4e", 0.413, 0.613, 0.207], ["O", "4e", 0.055, 0.0111, 0.34], ["O", "4e", 0.0635, 0.1535, 0.1356], ["O", "4e", 0.1609, 0.0748, 0.9057], ["O", "4e", 0.1745, 0.1221, 0.6188], ["O", "4e", 0.1801, 0.2385, 0.9052], ["O", "4e", 0.1967, 0.6599, 0.1425], ["O", "4e", 0.3702, 0.5142, 0.2545], ["O", "4e", 0.432, 0.1123, 0.4016], ["O", "4e", 0.4641, 0.1531, 0.1141]], "relaxed_in": "r²SCAN", "starting_structure": "a calculated one from the Materials Cloud three-dimensional crystals database, as copied in the data set Massive Atomic Diversity"}, "ground_state": {"method": "r²SCAN", "program": "dft", "energy_above_hull_meV_per_atom": 0, "magnetic_order": "none"}, "notes_on_the_results": {"notes": ["The Born charges, as means over directions and each element's atoms, are 3.48 for Ga, 3.60 for P and −1.59 for O. A line's dipole needn't follow from the mean Born charges, since their principal values run from 2.91 to 4.50 for P and from −3.61 to −0.72 for O."]}, "run_times": {"this_property": ["r²SCAN DFPT Γ-point phonons, permittivity and Born charges with their ground state (52 atoms, 12 k-points, further k-points of its own for the field's response): 3.6 min on 16 vCPUs (AMD EPYC)."]}}